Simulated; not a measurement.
{"series": "The resistivity of foreign atoms on the Al site 2e (number 1) of AuAl", "what_changes": "the foreign element", "about": "These values are gathered from the members' own records, and the series may have further members that aren't given here. A pair of members is compared in the methods that have both. The methods disagree on it if two put it in opposite orders, each by more than any stated margin, and it's otherwise too close to tell if one is within that margin. Signs are counted likewise. A percentage is null where the mean size is within the margin. Agreement between methods doesn't show that they're right.", "quantities": [{"quantity": "the added resistivity in the dilute limit, in µΩ·cm per at.%, as a mean over directions", "methods_and_checks": ["The cold residual resistivity of a lone relaxed defect, by plane-wave PAW DFT, with no spin–orbit coupling. This method passed its lab check on elemental metals. The main method differed from the measured residual resistivities of 67 solutes and vacancies, in 12 elemental metals, by 30% on average, where our limit for passing is 35%. The 6 vacancies were off by a factor of 1.6 on average (5 too high), and the 12 solutes in cobalt by a factor of 1.6 on average (11 too low). The worst was a magnetic solute, too low by a factor of 4.9 in r²SCAN, but within a quarter in three other functionals. The main method differed from 6 less certain values, among them Ru's only two, by a factor of 2.3 on average. We found no measurement for Rh, Ir or a compound."], "members": [{"member": "N bound to a vacancy on the Al site 2e (number 1)", "note": "A host atom has moved 0.75 Å from its site, so the name says only how the defect began, and the method is less reliable for it. Even the large cell's outer half moves by 0.06 Å (rms), where under 0.01 is usual, so the defect's resistivity and energy may depend on the cell. In r²SCAN it's only metastable, since the same atoms are 1.10 eV lower as a pair: N at a vacancy of Au, near Au on the Al site 2e (number 1).", "r²SCAN": 33.4, "PBEsol": 31.8, "RPBE": 32.1, "LAK": 34.2}, {"member": "O beside a vacancy on the Al site 2e (number 1)", "note": "In r²SCAN it's only metastable, since the same atoms are 1.44 eV lower as a pair: O at a vacancy of Au, near Au on the Al site 2e (number 1).", "r²SCAN": 29.6, "PBEsol": 27.8, "RPBE": 27.6, "LAK": 30.2}, {"member": "Cl", "note": "In r²SCAN it's only metastable, since the same atoms are 0.17 eV lower as a pair: Cl near the Al site 2e (number 1), with its atom gone and one or more others displaced.", "r²SCAN": 32.8, "PBEsol": 31.1, "RPBE": 30.7, "LAK": 33.1}], "agreement": {"margin": 0.1, "all methods": {"on_each_member's_sign": {"agree": 3, "disagree": 0}, "on_each_pair's_order": {"agree": 3, "disagree": 0}}, "PBEsol against r²SCAN": {"on_each_member's_sign": {"agree": 3, "disagree": 0}, "on_each_pair's_order": {"agree": 3, "disagree": 0}, "mean_difference": -1.7, "mean_absolute_difference_as_percent_of_the_mean_size": 5.3, "mean_absolute_difference_in_changes_between_members_as_percent_of_their_mean_size": 5.3}, "RPBE against r²SCAN": {"on_each_member's_sign": {"agree": 3, "disagree": 0}, "on_each_pair's_order": {"agree": 3, "disagree": 0}, "mean_difference": -1.8, "mean_absolute_difference_as_percent_of_the_mean_size": 5.6, "mean_absolute_difference_in_changes_between_members_as_percent_of_their_mean_size": 21.1}, "LAK against r²SCAN": {"on_each_member's_sign": {"agree": 3, "disagree": 0}, "on_each_pair's_order": {"agree": 3, "disagree": 0}, "mean_difference": 0.567, "mean_absolute_difference_as_percent_of_the_mean_size": 1.8, "mean_absolute_difference_in_changes_between_members_as_percent_of_their_mean_size": 13.2}}}]}